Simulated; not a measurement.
{"material": "amorphous Zr₉₀La₁₀ oxynitride with 50% N", "family": "amorphous high-κ oxides", "design": {"base": "Zr", "second": "La", "second_percent": 10, "third": null, "third_percent": 0, "fourth": null, "fourth_percent": 0, "nitrogen": 50}, "nominal_atomic_percent": {"La": 3.91, "N": 30.47, "O": 30.47, "Zr": 35.16}, "method": "One cell of this glass, which learned potentials quenched from the melt and DFT then relaxed. One cell's values scatter about the glass's. Springs kept the hot anions from pairing. So fast a quench leaves more disorder than a real glass has, and the composition may really crystallise or unmix. VASP then calculated the cells in r²SCAN+rVV10 at one k-point, without spin. A cell counts as relaxed if no force is over 0.15 eV/Å. A learned potential proposes how the ions follow a strain or a field, and directions in which it slides are pinned. That can leave one cell's modulus a fifth too high. The moduli are Voigt's averages, an upper bound. Neighbours are counted within 1.32 times the cation's usual distance to its three nearest anions, and their means are over the cations. The mean bond length averages each kind of bond's median. The formation energy is from the elements' crystals and molecules, whose runs had their own cutoff and k-meshes, with no correction. The electrons' responses are plain r²SCAN's. The spectrum is of independent electrons on a finer mesh, with the empty bands raised by HSE06's shift. Tauc's line is fitted where α is 30,000 to 200,000 per cm, and no gap is given where it ends well below the cells' lowest transitions. The index is at 633 nm, from ε∞ in a finite field, with that spectrum's dispersion.", "check_against_measurements": {"summary": "Against measurements on dense films and bulk glasses of oxides and oxynitrides, this method's mean error, and its root-mean-square error in a change, were: density 1% low and 5% (45 cases); Young's modulus 18% low and 21% (29 cases); index 1% high and 3% (34 cases); dielectric constant κ 3% low and 37% (76 cases); Tauc gap 13% low and 23% (31 cases, and 1 with no value). Over amorphous materials of all sorts, they were 1% high and 2% for 50 bond lengths, and 1% high and 13% for 53 coordination numbers. No formation energy or thermal conductivity was compared.", "properties": {"density": {"bar": "met", "least_change_taken_as_resolved": "12%"}, "Young's modulus": {"bar": "missed, with an error in a change of 21% (23% among films), against a bar of 11% and 64% for predicting no change", "least_change_taken_as_resolved": "26%"}, "refractive index": {"bar": "missed, with an error in a change of 4.1% among films, against a bar of 3.5% and 19% for predicting no change", "least_change_taken_as_resolved": "7%"}, "dielectric constant κ": {"bar": "missed, with an error in a change of 37% (45% among films), against a bar of 15% and 90% for predicting no change", "least_change_taken_as_resolved": "57%"}, "Tauc gap": {"bar": "missed, with an error in a change of 23%, against a bar of 9% and 39% for predicting no change", "least_change_taken_as_resolved": "26%"}, "mean bond length": {"bar": "missed, with an error in a change of 2.7% among films, against a bar of 2% and 22% for predicting no change", "least_change_taken_as_resolved": "4%"}, "mean coordination number": {"bar": "missed, with an error in a change of 13% (15% among films), against a bar of 10% and 69% for predicting no change", "least_change_taken_as_resolved": "17%"}}}, "known_limit": "In the comparison with measurements, five of nine films with much La or Zr had a calculated κ of 1.6 to 1.8 times the measured one, though two of LaLuO₃ had a third too little. So a rise in κ that comes from adding either may not be real.", "atoms_in_the_cell": {"La": 4, "N": 30, "O": 29, "Zr": 34}, "density_g_per_cm3": 5.644, "youngs_modulus_gpa": 131.732, "mean_coordination": 5.921, "mean_bond_length_angstrom": 2.203, "formation_energy_ev_per_atom": -2.595, "static_dielectric_constant": 28.409, "refractive_index": 2.589, "tauc_gap_ev": 3.049, "bulk_modulus_gpa": 119.752, "shear_modulus_gpa": 50.025, "electronic_dielectric_constant": 6.204, "hse06_gap_between_levels_at_gamma_ev": 3.062, "failures": [], "structure_from_the_learned_potential": {"cubic_cell_side_angstrom": 11.022, "positions_angstrom": {"La": [[10.449, 5.543, 0.075], [4.209, 8.685, 3.22], [2.856, 0.166, 0.249], [9.75, 1.412, 0.895]], "N": [[0.25, 9.074, 4.202], [10.295, 6.429, 3.628], [4.916, 6.329, 2.148], [2.3, 10.488, 6.513], [0.106, 6.793, 6.821], [1.169, 2.689, 6.536], [3.65, 3.906, 0.18], [1.584, 5.58, 1.541], [7.724, 10.743, 6.487], [7.22, 2.487, 5.176], [6.386, 7.681, 10.7], [8.062, 0.869, 10.012], [8.545, 8.316, 4.985], [0.71, 4.5, 9.056], [10.088, 9.76, 9.84], [7.412, 1.873, 2.01], [5.521, 10.93, 4.275], [1.663, 4.368, 4.023], [4.013, 3.22, 3.04], [9.263, 10.546, 3.086], [10.081, 8.058, 0.968], [5.214, 4.998, 5.291], [4.001, 2.018, 5.546], [10.447, 9.619, 7.059], [7.941, 8.954, 8.641], [5.276, 8.128, 8.012], [6.72, 4.94, 10.295], [5.593, 7.759, 5.142], [7.212, 10.0, 1.148], [4.765, 1.011, 1.538]], "O": [[8.508, 4.316, 7.877], [3.523, 6.375, 9.7], [7.684, 7.093, 2.426], [3.476, 3.207, 8.366], [5.933, 2.462, 10.453], [2.74, 10.446, 2.981], [8.897, 6.794, 9.881], [1.676, 1.746, 3.245], [9.602, 1.912, 8.177], [0.671, 10.642, 1.137], [2.591, 7.528, 4.443], [10.06, 4.123, 5.617], [0.541, 7.297, 9.566], [6.285, 2.823, 7.918], [2.721, 7.85, 7.197], [8.182, 6.904, 7.151], [1.156, 2.49, 0.589], [6.787, 4.451, 2.419], [2.535, 9.396, 9.582], [2.873, 5.317, 6.699], [4.692, 0.354, 7.562], [5.678, 5.426, 7.83], [2.128, 1.231, 9.254], [10.794, 0.82, 4.829], [4.863, 10.315, 10.131], [3.319, 8.208, 0.846], [7.859, 5.166, 4.782], [9.294, 3.445, 10.816], [9.993, 2.922, 2.935]], "Zr": [[6.914, 4.11, 6.43], [8.36, 8.817, 10.833], [0.502, 8.954, 10.882], [4.547, 8.29, 10.136], [9.917, 7.96, 8.256], [6.282, 0.426, 11.001], [7.081, 8.704, 6.549], [3.455, 3.938, 5.136], [3.609, 9.69, 7.85], [2.71, 1.471, 7.147], [1.264, 6.302, 3.503], [9.511, 6.292, 5.483], [0.309, 2.797, 4.644], [3.374, 6.052, 0.742], [1.172, 8.807, 6.03], [8.084, 3.268, 3.484], [7.231, 0.029, 2.895], [1.651, 6.193, 8.113], [6.25, 6.183, 3.972], [7.022, 6.659, 8.933], [5.956, 0.99, 6.028], [9.399, 8.242, 2.993], [10.541, 3.535, 7.547], [3.889, 1.098, 3.557], [2.173, 3.493, 2.118], [5.399, 3.019, 1.492], [5.05, 4.015, 9.325], [6.645, 6.11, 1.008], [2.052, 3.151, 9.869], [9.464, 10.272, 5.289], [8.928, 10.861, 8.375], [7.925, 2.916, 9.435], [0.65, 10.795, 3.23], [4.46, 6.706, 6.577]]}}, "structure_relaxed_by_dft": {"cubic_cell_side_angstrom": 11.014, "positions_angstrom": {"La": [[10.467, 5.56, 0.115], [4.233, 8.705, 3.217], [2.853, 0.127, 0.299], [9.765, 1.452, 0.9]], "N": [[0.348, 9.005, 4.154], [10.324, 6.399, 3.625], [4.948, 6.347, 2.144], [2.301, 10.489, 6.516], [0.114, 6.762, 6.821], [1.088, 2.662, 6.593], [3.617, 3.9, 0.211], [1.609, 5.656, 1.609], [7.739, 10.727, 6.453], [7.2, 2.491, 5.191], [6.407, 7.619, 10.641], [8.059, 0.874, 10.045], [8.531, 8.307, 4.936], [0.696, 4.499, 9.082], [10.064, 9.725, 9.786], [7.418, 1.815, 2.001], [5.523, 10.932, 4.258], [1.66, 4.368, 4.055], [4.016, 3.225, 3.041], [9.298, 10.506, 3.065], [10.06, 8.051, 0.933], [5.238, 5.037, 5.263], [3.98, 2.026, 5.541], [10.453, 9.591, 7.032], [7.911, 8.95, 8.621], [5.243, 8.151, 7.958], [6.717, 4.891, 10.255], [5.63, 7.782, 5.088], [7.119, 9.931, 1.15], [4.76, 1.0, 1.533]], "O": [[8.442, 4.397, 7.911], [3.546, 6.362, 9.708], [7.775, 7.004, 2.361], [3.419, 3.243, 8.346], [5.883, 2.445, 10.43], [2.752, 10.457, 2.944], [8.91, 6.768, 9.857], [1.678, 1.754, 3.249], [9.502, 1.947, 8.182], [0.655, 10.657, 1.115], [2.727, 7.476, 4.595], [10.036, 4.121, 5.645], [0.552, 7.289, 9.547], [6.257, 2.846, 7.913], [2.684, 7.884, 7.289], [8.196, 6.927, 7.12], [1.11, 2.546, 0.62], [6.773, 4.399, 2.377], [2.444, 9.409, 9.646], [2.872, 5.329, 6.669], [4.697, 0.359, 7.543], [5.63, 5.441, 7.798], [2.168, 1.207, 9.266], [10.802, 0.794, 4.819], [4.835, 10.304, 10.067], [3.385, 8.237, 0.846], [7.867, 5.142, 4.77], [9.271, 3.488, 10.825], [9.973, 2.905, 2.966]], "Zr": [[6.884, 4.127, 6.418], [8.343, 8.773, 10.831], [0.511, 8.96, 10.827], [4.601, 8.264, 10.105], [9.917, 7.948, 8.24], [6.261, 0.412, 10.985], [7.06, 8.707, 6.56], [3.502, 3.961, 5.113], [3.564, 9.741, 7.938], [2.672, 1.489, 7.142], [1.306, 6.325, 3.583], [9.514, 6.273, 5.474], [0.304, 2.798, 4.663], [3.385, 6.086, 0.756], [1.2, 8.797, 6.039], [8.05, 3.234, 3.474], [7.253, 10.984, 2.882], [1.665, 6.157, 8.112], [6.287, 6.207, 3.937], [7.062, 6.561, 8.882], [5.957, 0.983, 6.019], [9.46, 8.206, 2.978], [10.483, 3.564, 7.577], [3.884, 1.101, 3.561], [2.172, 3.529, 2.134], [5.372, 3.002, 1.467], [5.008, 4.023, 9.279], [6.667, 6.068, 0.983], [2.03, 3.128, 9.882], [9.465, 10.246, 5.296], [8.903, 10.871, 8.392], [7.88, 2.949, 9.463], [0.647, 10.789, 3.217], [4.398, 6.792, 6.482]]}}, "run_times": ["melt and quench on the learned potential PET-MAD-S 1.6 (with VASP's single points, to correct its pressure), 6 runs (95 to 100 atoms): 5,279 to 9,713 s each on 4 vCPUs (AMD EPYC).", "r²SCAN+rVV10 relaxation in VASP, 6 runs (95 to 100 atoms): 577 to 1,634 s each on 16 vCPUs (AMD EPYC, Intel Xeon).", "r²SCAN response to a field in VASP, 4 runs (97 to 100 atoms): 2,014 to 3,707 s each on 16 vCPUs (AMD EPYC, Intel Xeon).", "r²SCAN+rVV10 force constants in VASP, 4 runs (97 to 100 atoms): 648 to 979 s each on 16 vCPUs (AMD EPYC, Intel Xeon).", "r²SCAN+rVV10 elastic constants in VASP, 6 runs (95 to 100 atoms): 903 to 1,453 s each on 16 vCPUs (AMD EPYC, Intel Xeon).", "HSE06 levels in VASP, 4 runs (97 to 100 atoms): 395 to 538 s each on 16 vCPUs (AMD EPYC, Intel Xeon).", "r²SCAN optical spectrum in VASP, 4 runs (97 to 100 atoms): 706 to 1,297 s each on 16 vCPUs (AMD EPYC, Intel Xeon)."]}